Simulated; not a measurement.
{"conductor": "Mo (bcc)", "boundary": "Σ5 (310)[001] symmetric tilt boundary", "disorientation_deg": 36.9, "guest": "B", "series": ["The resistance that guests add to the Σ5 (310)[001] symmetric tilt boundary of Mo (bcc)", "The resistance that B adds to conductors' grain boundaries"], "method": "Landauer transmission at zero bias between two semi-infinite perfect crystals, from plane-wave PAW DFT in our DFT code, in r²SCAN, PBEsol and LAK (the meta-GGA of Lebeda, Aschebrock and Kümmel), all on one structure. The junction's potential comes from a slab of 50 atoms, with about 15 Å or more of each crystal, k-points that span 38 Å or more, a Gaussian smearing of 0.1 eV and no search for lower electronic states. The program then solved that slab again with Fermi–Dirac occupations at 300 K, on k-points that it chose for an error of 1% in the resistance (612 inequivalent ones in r²SCAN, where the table of runs counts the first run's). Each crystal's potential comes from a bulk run of its own. The plane waves fade out smoothly around 450 eV in r²SCAN, 300 eV in PBEsol and 570 eV in LAK. The conductance per area, G, is averaged over the electrons' energies at 300 K, with the atoms at rest, and is summed over 1,753 inequivalent k-points in r²SCAN, which the program refined. With G₁ and G₂ the perfect crystals' ballistic conductances, the specific resistance is 1/G − (1/G₁ + 1/G₂)/2, a formula that takes the arriving electrons' directions to be randomised. 1 fΩ m² is 10⁻¹⁵ Ω m². Those sizes and methods are of the cell with 6.37 guests per nm². The clean boundary has the same cutoffs, in its own repeat.", "structure_found_by": "The clean boundary is flat, ordered and at 0 K. 1,734 trials on interatomic potentials, ranked by the learned potential PET-MAD, proposed its forms. r²SCAN relaxed the best in a periodic bicrystal, whose boundaries are about 13 Å apart, and this is the lowest that ended soundly, or the simplest that ties with it. It was then set between two perfect crystals at r²SCAN's lattice, which were held at the offset of that bicrystal's grains, and r²SCAN relaxed the 19 Å between them again, in a slab with about 7 Å or more of each. At 1.27 guests per nm², a learned potential proposed the guest's sites, r²SCAN relaxed 3 of them, and the lowest sound one was taken. Each denser cell starts from that site in a smaller repeat, with no new search, so it needn't be the lowest form at its coverage, and whether it would form wasn't calculated. Every cell was relaxed as a bicrystal with guests at one of its two boundaries, whose grains could part and slide, and then between perfect crystals as the clean one was. The guests are an ordered array, and not a random one. The dilute guest had no moment over 0.1 μB, so no cell has spin.", "tests": "On 15 ordered grain boundaries in 11 conductors, 25 Å of each crystal in the slab changed the resistance by at most 0.5%. Relaxing a region about 10 Å thicker around each of those boundaries changed its resistance by at most 2%. As a second code, SIESTA with TBtrans repeated 200 of our smaller ordered boundaries in PBEsol, on the same structures and by the same formula. Of those, 95 had a guest, and 183 were drawn at random. It gave no result on 2 more. Our DFT code's whole resistance differed from SIESTA's by a median 1.3%, and by at most 20%. In seven null tests, in which the guest was the host's own atom in a shaken supercell, the resistance came within 1.5% of the clean boundary's, and our margin for a real change is twice that. Without the refined run, what the guests add in the main method moved by a median 0.2% of the clean boundary's resistance, and by at most 3%, in 51 cells of 19 cases. A null test at copper's coherent twin was then 3.6% off, so without that run the margin is 7% at a boundary that reflects under a tenth.", "lab_check": "We found no usable measurement of what a known amount of an impurity adds to a boundary's resistance. On elemental metals' clean boundaries this method missed its lab check, as in earlier studies, since real polycrystals resisted up to several times as much.", "the_dilute_site": {"about": "In r²SCAN, PBEsol and RPBE, on r²SCAN's structures, scaled to each method's lattice, at a fixed length and at 0 K. A negative energy favours the boundary over the guest's lowest site in the bulk. In 20 tests, twice the area moved such an energy by about 0.04 eV on average (3 to 6% of the mean size), and by 0.2 eV at most. The lab check above isn't of these energies.", "sort": "an added atom", "distance_from_the_boundary's_plane_A": 0.0, "segregation_energy_eV": {"r²SCAN": -3.37, "PBEsol": -3.42, "RPBE": -3.13}}, "by_coverage": [{"guests_per_nm2": 1.27, "guests'_spacing_along_their_rows_and_between_those_A": [9.3, 8.4], "doubts": ["Some of these results are doubtful; see the notes after them."], "results": {"r²SCAN": {"specific_resistance_fOhm_m2": 0.701, "conductance_per_fOhm_m2": 0.6596, "perfect_crystal's_ballistic_conductance_per_fOhm_m2": 1.23, "percent_of_channels_reflected": 46.2, "program's_estimate_of_the_k_sum's_error_in_the_conductance_percent": 0.8}, "PBEsol": {"specific_resistance_fOhm_m2": 0.674, "conductance_per_fOhm_m2": 0.6829, "perfect_crystal's_ballistic_conductance_per_fOhm_m2": 1.27, "percent_of_channels_reflected": 46.0, "program's_estimate_of_the_k_sum's_error_in_the_conductance_percent": 0.9}, "LAK": {"specific_resistance_fOhm_m2": 0.733, "conductance_per_fOhm_m2": 0.6334, "perfect_crystal's_ballistic_conductance_per_fOhm_m2": 1.18, "percent_of_channels_reflected": 46.4, "program's_estimate_of_the_k_sum's_error_in_the_conductance_percent": 0.8}}, "clean_boundary's_specific_resistance_fOhm_m2": {"r²SCAN": 0.666, "PBEsol": 0.636, "LAK": 0.703}, "added_resistance_fOhm_m2": {"r²SCAN": 0.034, "PBEsol": 0.038, "LAK": 0.03}, "added_as_percent_of_the_clean": {"r²SCAN": 5, "PBEsol": 6, "LAK": 4}, "agreement": "All 3 methods with a value have it raise the resistance, by 4% to 6%.", "in_r²SCAN": {"guest's_neighbours_within_1.25_times_its_shortest_bonds_A": {"Mo": [2.26, 2.26, 2.29, 2.29, 2.33, 2.33, 2.46, 2.46]}, "widening_over_the_clean_boundary_A": 0.05, "grains'_slide_from_the_start_A": 0.14, "largest_change_in_a_distance_under_3.5_A_from_the_start_A": 0.06, "guest's_Bader_charge_e": -1.13}, "notes_on_the_results": {"doubts": ["In LAK this cell or the clean one lacks the second, refined self-consistent run, so their difference is less sure."]}}, {"guests_per_nm2": 3.19, "guests'_spacing_along_their_rows_and_between_those_A": [5.2, 6.0], "doubts": ["Some of these results are doubtful; see the notes after them."], "results": {"r²SCAN": {"specific_resistance_fOhm_m2": 0.947, "conductance_per_fOhm_m2": 0.5674, "perfect_crystal's_ballistic_conductance_per_fOhm_m2": 1.23, "percent_of_channels_reflected": 53.7, "program's_estimate_of_the_k_sum's_error_in_the_conductance_percent": 0.7}, "PBEsol": {"specific_resistance_fOhm_m2": 0.897, "conductance_per_fOhm_m2": 0.5931, "perfect_crystal's_ballistic_conductance_per_fOhm_m2": 1.27, "percent_of_channels_reflected": 53.2, "program's_estimate_of_the_k_sum's_error_in_the_conductance_percent": 0.7}, "LAK": {"specific_resistance_fOhm_m2": 1.0, "conductance_per_fOhm_m2": 0.542, "perfect_crystal's_ballistic_conductance_per_fOhm_m2": 1.18, "percent_of_channels_reflected": 54.2, "program's_estimate_of_the_k_sum's_error_in_the_conductance_percent": 0.8}}, "clean_boundary's_specific_resistance_fOhm_m2": {"r²SCAN": 0.666, "PBEsol": 0.636, "LAK": 0.703}, "added_resistance_fOhm_m2": {"r²SCAN": 0.281, "PBEsol": 0.261, "LAK": 0.298}, "added_as_percent_of_the_clean": {"r²SCAN": 42, "PBEsol": 41, "LAK": 42}, "agreement": "All 3 methods with a value have it raise the resistance, by 41% to 42%.", "in_r²SCAN": {"guest's_neighbours_within_1.25_times_its_shortest_bonds_A": {"Mo": [2.29, 2.33, 2.33, 2.33, 2.34, 2.35, 2.36, 2.36]}, "widening_over_the_clean_boundary_A": 0.13, "grains'_slide_from_the_start_A": 0.71, "largest_change_in_a_distance_under_3.5_A_from_the_start_A": 0.35, "guest's_Bader_charge_e": -1.14}, "notes_on_the_results": {"doubts": ["From its start at the searched site the grains slid by 0.7 Å, and neighbours' distances changed by up to 0.3 Å. So the boundary has changed its form, and the added resistance includes that."]}}, {"guests_per_nm2": 6.37, "guests'_spacing_along_their_rows_and_between_those_A": [3.2, 5.0], "doubts": ["Some of these results are doubtful; see the notes after them."], "results": {"r²SCAN": {"specific_resistance_fOhm_m2": 1.48, "conductance_per_fOhm_m2": 0.4349, "perfect_crystal's_ballistic_conductance_per_fOhm_m2": 1.23, "percent_of_channels_reflected": 64.6, "program's_estimate_of_the_k_sum's_error_in_the_conductance_percent": 0.8}, "PBEsol": {"specific_resistance_fOhm_m2": 1.36, "conductance_per_fOhm_m2": 0.4641, "perfect_crystal's_ballistic_conductance_per_fOhm_m2": 1.27, "percent_of_channels_reflected": 63.3, "program's_estimate_of_the_k_sum's_error_in_the_conductance_percent": 0.8}, "LAK": {"specific_resistance_fOhm_m2": 1.62, "conductance_per_fOhm_m2": 0.4053, "perfect_crystal's_ballistic_conductance_per_fOhm_m2": 1.18, "percent_of_channels_reflected": 65.8, "program's_estimate_of_the_k_sum's_error_in_the_conductance_percent": 0.7}}, "clean_boundary's_specific_resistance_fOhm_m2": {"r²SCAN": 0.666, "PBEsol": 0.636, "LAK": 0.703}, "added_resistance_fOhm_m2": {"r²SCAN": 0.818, "PBEsol": 0.728, "LAK": 0.92}, "added_as_percent_of_the_clean": {"r²SCAN": 123, "PBEsol": 114, "LAK": 131}, "agreement": "All 3 methods with a value have it raise the resistance, by 114% to 131%.", "in_r²SCAN": {"guest's_neighbours_within_1.25_times_its_shortest_bonds_A": {"Mo": [2.3, 2.3, 2.35, 2.35, 2.35, 2.35, 2.37, 2.37]}, "widening_over_the_clean_boundary_A": 0.21, "grains'_slide_from_the_start_A": 0.67, "largest_change_in_a_distance_under_3.5_A_from_the_start_A": 0.23, "guest's_Bader_charge_e": -1.09}, "notes_on_the_results": {"doubts": ["From its start at the searched site the grains slid by 0.7 Å, and neighbours' distances changed by up to 0.2 Å. So the boundary has changed its form, and the added resistance includes that."]}}], "the_boundary": {"about": "In r²SCAN, for the clean boundary in the periodic bicrystal. A bond joins atoms within 3.8 Å. An atom is disturbed if its neighbours lie, as a root mean square, over a tenth of the shortest bond from their places in either grain.", "lattice_constants_A": [3.151, 3.151, 3.151], "energy_J_m2": 1.835, "excess_volume_A3_per_A2": 0.24, "repeat's_area_A2": 15.7, "the_boundary's_plane_is": "no mirror or glide plane", "disturbed_atoms_per_nm2": 31.9, "net_bonds_missing_per_nm2": 12.7, "shortest_distances_A": {"bicrystal": {"Mo–Mo": 2.53}, "bulk": {"Mo–Mo": 2.73}}}, "structure_at_6.37_guests_per_nm2": {"guest's_place_among_the_atoms_between_counted_from_0": 10, "repeat_in_the_plane_A": [[3.1508, 0.0, 0.0], [1.5754, 4.9818, 0.0]], "lower_crystal": {"fills_the_heights_below_A": 3.609, "vectors_A": [[3.1508, 0.0, 0.0], [-1.5754, 4.9818, 0.0], [-1.5754, 1.9927, 0.9964]], "atoms_A": [["Mo", 1.23, 3.486, 7.096]]}, "atoms_between_A": [["Mo", 1.228, 2.49, 4.104], ["Mo", 2.803, 4.482, 5.109], ["Mo", 2.802, 1.492, 6.096], ["Mo", 1.226, 3.486, 7.102], ["Mo", 1.225, 0.5, 8.106], ["Mo", 2.8, 2.486, 9.078], ["Mo", 4.375, 4.485, 10.085], ["Mo", 1.224, 1.451, 11.088], ["Mo", 2.799, 3.458, 12.011], ["Mo", 2.8, 0.621, 13.306], ["B", 1.224, 2.295, 13.306], ["Mo", 2.8, 3.458, 14.6], ["Mo", 1.225, 1.451, 15.524], ["Mo", 4.375, 4.485, 16.527], ["Mo", 2.8, 2.486, 17.534], ["Mo", 1.224, 0.501, 18.506], ["Mo", 1.223, 3.486, 19.51], ["Mo", 2.797, 1.492, 20.516], ["Mo", 2.796, 4.483, 21.503], ["Mo", 1.22, 2.49, 22.508]], "upper_crystal": {"fills_the_heights_above_A": 23.003, "vectors_A": [[-3.1508, 0.0, 0.0], [1.5754, -4.9818, 0.0], [1.5754, -1.9927, 0.9964]], "atoms_A": [["Mo", 1.219, 3.487, 19.515]]}}, "run_times": ["r²SCAN relaxation between two leads, in our DFT code, 2 runs (33 to 34 atoms): 31 to 55 s each on 16 vCPUs (AMD EPYC).", "r²SCAN relaxation of a bicrystal and its third vector, in our DFT code, 2 runs (130 to 131 atoms): 11 to 16 s each on one H200.", "r²SCAN relaxation between two leads, in our DFT code, 2 runs (67 to 166 atoms): 15 to 22 s each on one H200.", "r²SCAN transmission in our DFT code, 3 runs (49 to 246 atoms): 152 to 7,157 s each on one H200.", "PBEsol transmission in our DFT code, 3 runs (49 to 246 atoms): 115 to 1,128 s each on one H200.", "transmission in our DFT code, with no result as it passed its time limit: 7,204 s on one H200.", "LAK transmission in our DFT code, in which at least one calculation stopped for want of memory (246 atoms): 854 s on 32 vCPUs (AMD EPYC).", "LAK transmission in our DFT code, 3 runs (49 to 246 atoms): 188 to 1,170 s each on one H200.", "r²SCAN relaxation of a bicrystal and its third vector, in our DFT code, 4 runs (26 to 53 atoms): 18 to 88 s each on 16 vCPUs (AMD EPYC).", "r²SCAN transmission in our DFT code (50 atoms): 8,842 s on 32 vCPUs (Intel Xeon).", "PBEsol transmission in our DFT code (50 atoms): 1,656 s on 32 vCPUs (AMD EPYC).", "LAK transmission in our DFT code (50 atoms): 10,002 s on 32 vCPUs (AMD EPYC)."]}